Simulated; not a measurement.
{"formula": "C6H10Cl4N2Pt", "space_group": "P2_1/c", "property": "orbital make-up of the electronic states", "method": {"name": "r²SCAN+rVV10, with Löwdin's projections of the states", "program": "our DFT code", "known_error": "In our tests on 61 crystals, our DFT code and VASP agreed within 0.05 eV on a centre and 1 point on a share nine times in ten, but another choice of orbitals often changes a share by 10 to 60% of itself, and typically moves a centre by 0.1 eV, or by 0.3 for an early metal's d and 0.7 for a metal's p."}, "notes": ["Our DFT code projects the states on free atoms' orbitals, made orthogonal by Löwdin's method, and our own script averages over energy, so counts and shares are approximate.", "A shell's centre is the mean energy of the middle 80% of its filled states, over all its element's atoms, and its marks are the means around their 10% and 90% points. Its count includes its share of the bonds, so a formally empty shell has one too.", "Energies are from the valence-band top, and states are counted down to −12 eV. A shell may have gaps between its marks, so its centre is a mean and needn't be a level. Weight in a distant band can pull a mark far out, and the centre too.", "The shares of the highest filled and the lowest empty state are means over any states that are degenerate with them. Those within 0.3 eV can differ, since a flatter band nearby can outweigh that state.", "The rest of the states lies in shells that aren't named, such as most elements' outer s, or in no orbital, as between the atoms. Most metals' empty p shells aren't projected on, so their neighbours' counts and shares take in part of that weight.", "These states are calculated without spin–orbit coupling, which would split Pt 5d.", "The remaining notes are on the crystal's structure and ground state.", "In a crystal of molecules, the gap in r²SCAN+rVV10 was typically 35 to 45% narrower than by G₀W₀ in our tests."], "caution": "Some of these results are doubtful; see the notes after them.", "values": {"filled_shells": {"N 2p": {"electrons_per_atom": 3.7, "centre_eV": -4.94, "lower_mark_eV": -8.9, "upper_mark_eV": -1.9}, "H 1s": {"electrons_per_atom": 0.7, "centre_eV": -4.67, "lower_mark_eV": -10.4, "upper_mark_eV": -2.3}, "Pt 5d": {"electrons_per_atom": 7.9, "centre_eV": -3.83, "lower_mark_eV": -6.8, "upper_mark_eV": -0.5}, "C 2p": {"electrons_per_atom": 2.9, "centre_eV": -4.41, "lower_mark_eV": -7.7, "upper_mark_eV": -2.2}, "Cl 3p": {"electrons_per_atom": 5.4, "centre_eV": -1.26, "lower_mark_eV": -4.3, "upper_mark_eV": -0.2}}, "shares_within_0.3_eV_of_the_valence_band_top_percent": {"Cl 3p": 83, "Pt 5d": 14, "C 2p": 1, "the rest": 1}, "shares_within_0.3_eV_of_the_conduction_band_bottom_percent": {"Cl 3p": 58, "Pt 5d": 35, "C 2p": 1, "the rest": 5}, "shares_of_the_highest_filled_state_percent": {"Cl 3p": 84, "Pt 5d": 13, "C 2p": 2, "the rest": 1}, "shares_of_the_lowest_empty_state_percent": {"Cl 3p": 58, "Pt 5d": 35, "C 2p": 1, "H 1s": 1, "the rest": 5}}, "structure": {"cell": {"a": 5.959, "b": 8.776, "c": 11.675, "beta": 103.88}, "sites": [["N", "4e", 0.2687, 0.0354, 0.1303], ["H", "4e", 0.2085, 0.0117, 0.5278], ["H", "4e", 0.2444, 0.1307, 0.6525], ["H", "4e", 0.255, 0.6407, 0.2157], ["H", "4e", 0.4675, 0.6832, 0.1381], ["H", "4e", 0.4782, 0.1008, 0.5849], ["Pt", "2a", 0, 0, 0], ["C", "4e", 0.3303, 0.0476, 0.6085], ["C", "4e", 0.4016, 0.5932, 0.1864], ["C", "4e", 0.4183, 0.0608, 0.2101], ["Cl", "4e", 0.1427, 0.1678, 0.879], ["Cl", "4e", 0.188, 0.7984, 0.9324]], "relaxed_in": "r²SCAN+rVV10", "starting_structure": "a measured one from the Crystallography Open Database"}, "ground_state": {"method": "r²SCAN+rVV10", "program": "our DFT code", "energy_above_hull_meV_per_atom": 264, "magnetic_order": "none"}, "notes_on_the_results": {"notes": ["What a shell has below the lowest energy that is counted, as in the 2s bands of N, O and F, is left out, so its count can be short. That limit may run through a band here, so the marks and centres of H 1s may depend on it."]}, "run_times": {"this_property": ["Our DFT code, r²SCAN+rVV10 single point with density of states (46 atoms, 45 k-points, 350-point k-mesh for the density of states): 2.2 min on 16 vCPUs (Intel Xeon)."]}}